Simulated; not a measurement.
{"formula": "Ca4Ir8As7", "space_group": "P2_1/m", "property": "surface energy and work function", "of": {"face": "(0 0 1)", "terminations": ["Ir, with As at 0.14 Å and CaAs at 0.47 Å beneath it as cut", "Ca, with Ir at 0.91 Å beneath it as cut"]}, "method": {"name": "r²SCAN on a slab", "program": "dft", "known_error": "In our r²SCAN tests, work functions were 0.2 eV too low on average and up to 0.7 (37 faces of 16 crystals), and five elements' mean surface energies within 21% of measurement; compounds' are untested."}, "notes": ["The surface stress is rough: in our test on one face of a metal, it went from 0.8 to 1.9 N/m with the mesh and the thickness.", "The cut breaks 15.1 Ca–As (3.09 to 3.45 Å) and 5.7 Ir–As (2.40 to 2.42 Å) bonds per nm², for the two new faces together.", "The slab's two sides differ, so its energy and stress are their means, and any pair of numbers is in the order of the terminations.", "The slab is bare and stoichiometric. A learned potential (PET-OMat) chose its cut and starting positions, from which r²SCAN relaxed it, with its middle held. A reconstruction may have been missed, and no other thickness was tried.", "The values leave out spin–orbit coupling."], "structure": {"cell": {"a": 12.969, "b": 4.08, "c": 13.518, "beta": 98.28}, "sites": [["Ca", "2e", 0.0146, 0.25, 0.2094], ["Ca", "2e", 0.601, 0.25, 0.7029], ["Ca", "2e", 0.7139, 0.25, 0.0665], ["Ca", "2e", 0.7884, 0.25, 0.394], ["Ir", "2e", 0.0551, 0.25, 0.4521], ["Ir", "2e", 0.1646, 0.25, 0.7707], ["Ir", "2e", 0.2214, 0.25, 0.0997], ["Ir", "2e", 0.421, 0.25, 0.5019], ["Ir", "2e", 0.4854, 0.25, 0.9272], ["Ir", "2e", 0.5545, 0.25, 0.2198], ["Ir", "2e", 0.8417, 0.25, 0.639], ["Ir", "2e", 0.9246, 0.25, 0.9724], ["As", "2e", 0.0304, 0.25, 0.6282], ["As", "2e", 0.1089, 0.25, 0.9345], ["As", "2e", 0.2443, 0.25, 0.4202], ["As", "2e", 0.3477, 0.25, 0.7799], ["As", "2e", 0.4041, 0.25, 0.0851], ["As", "2e", 0.5599, 0.25, 0.3987], ["As", "2e", 0.809, 0.25, 0.8106]], "relaxed_in": "r²SCAN", "starting_structure": "a measured one from the Crystallography Open Database", "slab": {"atoms": 38, "thickness_A": 13.4, "surface_cell": {"a": 4.08, "b": 12.97, "gamma": 90.0}}}, "values": {"mean_surface_energy_J_per_m2": 1.02, "work_function_eV": [4.14, 3.15], "mean_tensile_surface_stress_averaged_over_directions_N_per_m": 0.7, "outer_atoms_move_out_from_slab_middle_A": [{"Ir": -0.41}, {"Ca": -0.58}]}, "ground_state": {"method": "r²SCAN", "program": "dft", "energy_above_hull_meV_per_atom": 0, "magnetic_order": "none"}, "notes_on_the_results": {"notes": ["Another cut of this face gives 1.02 J/m², as the mean of its two sides."]}, "run_times": {"this_property": ["The learned potential PET-OMat, first guess at the structure, which DFT may not use (38 atoms): 16 s on 4 vCPUs (AMD EPYC).", "The learned potential PET-OMat, screening and relaxations of candidate slabs, 4 runs: from 1.9 min (at most 112 atoms, 1 face) to 5.8 min (at most 112 atoms, 8 faces) on 16 vCPUs (AMD EPYC), summing to 15 min.", "r²SCAN relaxation in a fixed cell, 7 runs (cell with vacuum): from 57 s (38 atoms, 27 k-points, 5 steps) to 9.0 min (76 atoms, 27 k-points, 7 steps) on 16 vCPUs, summing to 32 min.", "r²SCAN single point, 12 runs: from 70 s (38 atoms, 56 k-points, cell with vacuum) to 5.7 min (76 atoms, 56 k-points, cell with vacuum) on 16 vCPUs, summing to 32 min.", "Together these used 21 vCPU-hours.", "These runs were for 7 cuts of its faces together."]}}